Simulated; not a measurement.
{"formula": "CrTiO4", "space_group": "C2/m", "property": "relaxed structure and formation energy", "method": {"name": "r²SCAN+U (U = 1 eV on Cr and 1.4 eV on Ti)", "program": "dft", "known_error": "On oxides and halides with a U in our tests, it missed measured formation enthalpies by 0.03 eV per atom and volumes by 1% on average. Its competing phases and elements may have used any of our builds. Put on one zero, their energies agreed within 0.13 meV per atom in nine of ten, but about one magnetic run in fifty ended in another state."}, "notes": ["A learned potential took the relaxation's first steps, and DFT finished it. No distortion of lower symmetry was looked for, except any that an order of spins or orbitals brings, so the crystal may be unstable against one.", "The hull is built from a list of measured and predicted phases of these elements, in the same method. Most of those were relaxed by a learned potential and then loosely by DFT, which in a few left the potential's cell as it was.", "The energies of the metals with a U, and of O₂, F₂ and Cl₂, each have a shift that is fitted to measured formation enthalpies.", "A label such as O1 counts that element's sites, in the structure's order.", "The formation energy is relative to Cr's fitted energy, Ti's fitted energy and O₂'s fitted energy.", "r²SCAN+U can choose the wrong magnetic order, or give one to a crystal that really has none."], "caution": "Some of these results are doubtful; see the notes after them.", "values": {"formation_energy_eV_per_atom": -2.604, "energy_above_hull_meV_per_atom": 85, "band_gap_eV": 0.54, "gap_is_direct": false, "least_direct_gap_eV": 0.7, "density_g_per_cm3": 3.95, "volume_Å3_per_atom": 11.48, "magnetic_order": "ferromagnetic", "kind_of_order_is_decided_in_this_method": true, "net_moment_μB_per_formula_unit": 2.0, "dimensions_of_bonding": 3, "is_polar": false, "nearest_neighbours_Å": {"Cr–O": 1.7, "Ti–O": 1.83}, "neighbours": {"Cr": "6 O (1 at 1.70 and 5 at 1.91 to 2.13 Å) [CrO₆ octahedron, uneven bonds, angles 78 to 103°]", "Ti": "6 O at 1.83 to 2.18 Å", "O1": "2 Ti at 1.83 and 2.07 Å and 1 Cr at 1.93 Å", "O2": "1 Cr at 1.70 Å and 1 Ti at 1.90 Å (Cr–O–Ti 167°)", "O3": "3 Cr (2 at 1.91 and 1 at 2.13 Å) and 1 Ti at 2.18 Å", "O4": "2 Ti at 1.91 Å and 1 Cr at 1.97 Å"}, "shortest_distances_of_other_pairs_Å": {"Ti–Ti": 3.03, "Cr–Ti": 3.1, "Cr–Cr": 3.15}, "lowest_mixture_of_other_formulas": [{"formula": "CrO2", "space_group": "P4_2/mnm", "share_of_atoms": 0.5, "formation_energy_eV_per_atom": -2.077, "structure_is_from": "the Materials Project"}, {"formula": "TiO2", "space_group": "I4_1/amd", "share_of_atoms": 0.5, "formation_energy_eV_per_atom": -3.301, "structure_is_from": "the Materials Project"}], "energy_above_that_mixture_meV_per_atom": 85}, "structure": {"cell": {"a": 12.256, "b": 3.677, "c": 6.397, "beta": 107.14}, "sites": [["Cr", "4i", 0.1987, 0, 0.2948], ["Ti", "4i", 0.0983, 0, 0.7097], ["O", "4i", 0.0584, 0, 0.3723], ["O", "4i", 0.1348, 0, 0.0194], ["O", "4i", 0.2626, 0, 0.6417], ["O", "4i", 0.3566, 0, 0.2764]], "relaxed_in": "r²SCAN+U (U = 1 eV on Cr and 1.4 eV on Ti)", "before_relaxation": {"source": "a calculated one from the Alexandria database", "space_group": "C2/m", "cell": {"a": 12.123, "b": 3.886, "c": 6.38, "beta": 106.95}, "sites": [["Cr", "4i", 0.2078, 0, 0.3065], ["Ti", "4i", 0.0988, 0, 0.7166], ["O", "4i", 0.059, 0, 0.3658], ["O", "4i", 0.1393, 0, 0.0129], ["O", "4i", 0.2614, 0, 0.6435], ["O", "4i", 0.3605, 0, 0.2986]]}}, "notes_on_the_results": {"notes": ["Through its 6 O, Cr shares edges with 2 Cr and 3 Ti, and corners with 2 Cr (Cr–O–Cr 148°) and 2 Ti. Through its 6 O, Ti shares edges with 3 Cr and 1 Ti, and corners with 2 Cr and 2 Ti (Ti–O–Ti 148°).", "Another structure of this formula, one from Alexandria in space group P2_1/c, lies 35 meV per atom below the crystal. That structure has a formation energy of −2.639 eV per atom and 10.0 Å³ per atom, and is listed with 12 atoms in its primitive cell. On its own mesh of k-points, that structure's gap is zero in r²SCAN+U (a full calculation may find another magnetic order, and a gap that differs by about 1 eV).", "The TiO₂ in the mixture lies 8 meV per atom below its usual form, which is in space group P4_2/mnm (COD 9001681).", "Occupations of the d shells' natural orbitals, out of 1 for each spin, with U = 1 eV on Cr and 1.4 eV on Ti: Cr, majority 0.97, 0.95, 0.47, 0.39, 0.34 and minority 0.31, 0.29, 0.20, 0.16, 0.12; Ti, majority 0.28 × 2, 0.20 × 2, 0.18 and minority 0.27 × 2, 0.18, 0.15 × 2.", "The electrons with a U may settle in several states, and this is the lowest that a search found in this cell.", "The band gap is indirect, from the zone-boundary point k = (0, 0, 0.5) to a point near k = (0, 0.24, 0). Both edges of the gap belong to the majority spin. The least direct gap within one spin lies at a point near k = (0.05, 0.2, 0.11). Here k is in the reciprocal axes of the conventional cell.", "In our tests on oxides of tetravalent or pentavalent Cr, so narrow a gap in r²SCAN with a U was typically a quarter of HSE06's. So it may be several times too narrow, though the only one that we could set against measurement was too wide."]}, "run_times": {"relaxation_and_ground_state": ["The learned potential PET-OMat, first guess at the structure, which DFT may not use (12 atoms): 15 s on 4 vCPUs (AMD EPYC).", "r²SCAN+U single point, 11 runs (12 atoms): from 10 s (128 k-points, light settings) to 26 s (128 k-points, spin-polarised, light settings) on 4 vCPUs (Intel Xeon), summing to 2.9 min.", "r²SCAN+U single point, 15 runs (spin-polarised): from 6 s (24 atoms, 64 k-points, light settings) to 84 s (48 atoms, 60 k-points, light settings) on 16 vCPUs, summing to 5.2 min.", "r²SCAN+U search for the lowest filling of the orbitals, 2 runs (12 atoms, 16 k-points, spin-polarised, light settings): 11 to 33 s each on 4 vCPUs (Intel Xeon).", "r²SCAN+U relaxation (12 atoms, 128 k-points, spin-polarised, 7 steps): 18 s on 16 vCPUs (Intel Xeon).", "r²SCAN+U single point with band energies, 2 runs (12 atoms, 288 k-points, spin-polarised): 17 s (bands at 39 k-points) and 41 s (bands at 286 k-points) on 16 vCPUs (Intel Xeon).", "Together these used 2.0 vCPU-hours."]}}